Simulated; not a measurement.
{"formula": "V2N", "space_group": "P-31m", "property": "dilute substitutional solute", "of": {"solute": "Cu"}, "method": {"name": "r²SCAN supercell, relaxed in a fixed cell and corrected for its strain", "program": "dft", "known_error": "In pure non-magnetic metals, plain r²SCAN missed 22 measured heats of solution by 0.13 eV on average and up to 0.5, 32 changes of volume by 0.6 Å³ and up to 3.8, with transition metals' the worst, and 18 bindings with a vacancy by 0.07 eV and up to 0.2, and all three heats at saturation were 0.3 to 0.7 eV too high; no compound was checked."}, "notes": ["One atom of Cu took the place of one of V or N in a supercell of 72 atoms that repeats every 9.7 Å, and the atoms were relaxed in the fixed cell. Each of three unlike sites was calculated.", "An element's sites are numbered in the order in which the structure lists them."], "structure": {"cell": {"a": 4.874, "c": 4.519}, "sites": [["V", "6k", 0.3371, 0, 0.2455], ["N", "1a", 0, 0, 0], ["N", "2d", "1/3", "2/3", 0.5]], "relaxed_in": "r²SCAN", "starting_structure": "a calculated one from the Materials Project"}, "values": {"replaces": "V", "heat_of_solution_from_its_element_eV": 2.2, "chemical_potential_of_the_replaced_atom_for_that_heat_from_its_element_eV": -0.57, "heat_of_solution_at_saturation_eV": 2.2, "change_of_volume_Å3_per_solute_atom": 0.6}, "ground_state": {"method": "r²SCAN", "program": "dft", "energy_above_hull_meV_per_atom": 0, "magnetic_order": "none"}, "notes_on_the_results": {"notes": ["Its heat of solution on V is 2.20 eV, counted from fcc Cu (space group Fm-3m). That is for the growth of the host that favours the solute most, with a chemical potential, counted from the element at 0 K, of −0.57 eV for V, in equilibrium with solid VN from the Materials Project. The heat would be 3.59 eV on N2 and 3.65 eV on N1, in the growth that favours each. So those differences needn't be site preferences. The Cu prefers the site of V to that of N2 by 2.47 eV where the host is grown poorest in V, and the site of V to that of N2 by 0.85 eV where it is poorest in N. None of the compounds of Cu that were calculated would form first in that growth, so the heat at saturation is the same. The higher the heat at saturation, the less dissolves.", "With the Cu on V, relaxing moves the nearest atoms: 3 N by 0.07 Å outwards on average. The Cu ends 0.14 Å off the site, and as nearest neighbours has 3 N at 2.05 to 2.10 Å. By the cell's stress and the host's bulk modulus, each atom of Cu would swell the crystal by 0.6 Å³, or 6% of a mean atom's volume. The Cu has next to no moment.", "On N2 the Cu would change the volume by +12.5 Å³, and has 6 V at 2.26 Å. On N1 it would change the volume by +10.5 Å³, ends 0.90 Å off the site, and has 3 V at 2.15 Å.", "No site between the atoms was calculated. Each cell was relaxed again after the Cu had been pushed 0.3 Å off its place, so that no symmetry could hold it. That lowered the cell's energy by 0.66 eV for the lone Cu on N1, and the results above are for that form. A lower form may still have been missed. Zero-point motion and the entropy of vibrations are left out."]}, "run_times": {"this_property": ["Choice of a supercell: 2 s on 16 vCPUs (AMD EPYC).", "r²SCAN single point, 3 runs (9 atoms, 1,536 k-points): 48 to 49 s each on 4 vCPUs (Intel Xeon), summing to 2.4 min.", "r²SCAN single point, 8 runs (72 atoms): from 39 s (3×3×3 k-mesh, spin-polarised) to 7.0 min (192 k-points) on 16 vCPUs, summing to 29 min.", "r²SCAN relaxation in a fixed cell, 10 runs (72 atoms, 3×3×3 k-mesh): from 24 s (4 steps) to 2.9 min (6 steps) on 16 vCPUs, summing to 17 min.", "Together these used 12 vCPU-hours.", "Its runs, timed or not, include those on the perfect crystal, but not any shared ones behind its elements' energies and its competing phases."]}}